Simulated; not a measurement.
{"formula": "Sc3RuSi3", "space_group": "C2/m", "property": "plasma frequency and Fermi velocity", "method": {"name": "r²SCAN", "program": "The DFT code and BoltzTraP2 26.3.1", "known_error": "In our tests on 28 metals, its plasma frequencies missed the measured ones by 13% in the median and were mostly too high, most of all in the magnets Fe and FeSn, at 1.7 and 2.6 times the measured."}, "notes": ["BoltzTraP2 interpolated the bands from 1796 irreducible k-points. The sums over the Fermi surface are at 300 K, without spin–orbit coupling. The plasma frequency is Drude's, unscreened. All electrons are taken to have one mean free path λ, which isn't calculated. Correlations that make electrons heavier are left out."], "caution": "The crystal's structure or ground state is in some doubt; see the notes after the results.", "values": {"plasma_frequency_eV": 2.39, "rms_fermi_velocity_1e5_m_per_s": 3.04, "resistivity_times_mean_free_path_1e-16_ohm_m2": 27.6, "lowest_plasma_frequency_eV": 2.16, "highest_plasma_frequency_eV": 2.7, "resistivity_times_mean_free_path_along_best_axis_1e-16_ohm_m2": 22.1, "resistivity_times_mean_free_path_along_worst_axis_1e-16_ohm_m2": 35.7}, "structure": {"cell": {"a": 10, "b": 4.038, "c": 12.901, "beta": 110.47}, "sites": [["Sc", "4i", 0.0194, 0, 0.3744], ["Sc", "4i", 0.1011, 0, 0.9211], ["Sc", "4i", 0.2415, 0, 0.2264], ["Ru", "4i", 0.2536, 0, 0.5888], ["Si", "4i", 0.3686, 0, 0.4552], ["Si", "4i", 0.3834, 0, 0.926], ["Si", "4i", 0.4571, 0, 0.7644]], "relaxed_in": "r²SCAN", "starting_structure": "a calculated one from the Alexandria database"}, "ground_state": {"method": "r²SCAN", "program": "dft", "energy_above_hull_meV_per_atom": 9, "magnetic_order": "none"}, "notes_on_the_results": {"notes": ["The plasma frequency is 2.70 eV at 9° from the normal to the bc plane, 2.27 along b and 2.16 at 9° from c, with a root mean square of 2.39. On their own k-mesh, these sums have 0.41 states per eV and atom at the Fermi level.", "The resistivity times λ is 22.1 × 10⁻¹⁶ Ω m² at 9° from a, 28.0 along b and 35.7 at 9° from the normal to the ab plane, with a harmonic mean of 27.6.", "The remaining notes are on the crystal's structure and ground state.", "The crystal lies 9 meV per atom above another structure of this formula, one from the Materials Project in space group Pnma."]}, "run_times": {"this_property": ["r²SCAN single point with band energies, 8 runs (14 atoms, 225 k-points): from 12 s (bands at 111 k-points) to 37 s (bands at 898 k-points) on 16 vCPUs (AMD EPYC), summing to 3.7 min.", "BoltzTraP2, band interpolation and Boltzmann transport, 4 runs (14 atoms): from 2 s (7 bands, 111 irreducible k-points) to 13 s (8 bands, 1,796 irreducible k-points) on 4 vCPUs (AMD EPYC), summing to 23 s.", "Together these used 61 vCPU-minutes."]}}